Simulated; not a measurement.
{"formula": "RbZnF3", "space_group": "P6_3/mmc", "property": "relaxed structure and formation energy", "method": {"name": "r²SCAN", "program": "dft", "known_error": "On oxides and halides in our tests, it missed measured formation enthalpies by 0.07 eV per atom and volumes by 1% on average. Its competing phases and elements may have used one too. Put on one zero, their energies agreed within 0.13 meV per atom in nine of ten, but about one magnetic run in fifty ended in another state."}, "notes": ["A learned potential took the relaxation's first steps, and DFT finished it. No distortion of lower symmetry was looked for, except any that an order of spins or orbitals brings, so the crystal may be unstable against one.", "The hull is built from a list of measured and predicted phases of these elements, in the same method. Most of those were relaxed by a learned potential and then loosely by DFT, which in a few left the potential's cell as it was.", "A label such as Rb1 counts that element's sites, in the structure's order.", "The formation energy is relative to bcc Rb, hcp Zn and F₂ molecules.", "The gap of a halide in r²SCAN is typically 25 to 35% too narrow, by our tests."], "values": {"formation_energy_eV_per_atom": -2.813, "energy_above_hull_meV_per_atom": 0, "cohesive_energy_eV_per_atom": 3.78, "band_gap_eV": 5.04, "gap_is_direct": true, "least_direct_gap_eV": 5.04, "density_g_per_cm3": 4.79, "volume_Å3_per_atom": 14.42, "magnetic_order": "none", "dimensions_of_bonding": 3, "is_polar": false, "nearest_neighbours_Å": {"Zn–F": 2.01, "Rb–F": 2.9}, "neighbours": {"Rb1": "12 F (6 at 2.95 and 6 at 2.98 Å) [RbF₁₂ anticuboctahedron]", "Rb2": "12 F (3 at 2.90, 6 at 2.95 and 3 at 3.05 Å) [RbF₁₂ cuboctahedron]", "Zn1": "6 F at 2.04 Å [ZnF₆ octahedron]", "Zn2": "6 F (3 at 2.01 and 3 at 2.07 Å) [ZnF₆ octahedron, angles 80 to 95°]", "F1": "2 Zn at 2.07 Å (84° apart) and 4 Rb (2 at 2.90 and 2 at 2.95 Å)", "F2": "2 Zn at 2.01 and 2.04 Å (178° apart) and 4 Rb (2 at 2.95, 1 at 2.98 and 1 at 3.05 Å)"}, "shortest_distances_of_other_pairs_Å": {"Zn–Zn": 2.78, "Rb–Zn": 3.5}, "lowest_mixture_of_other_formulas": [{"formula": "Rb4Zn3F10", "space_group": "I4/mmm", "share_of_atoms": 0.85, "formation_energy_eV_per_atom": -2.833, "structure_is_from": "Alexandria"}, {"formula": "ZnF2", "space_group": "P4_2/mnm", "share_of_atoms": 0.15, "formation_energy_eV_per_atom": -2.591, "structure_is_from": "the Materials Project"}], "energy_above_that_mixture_meV_per_atom": -16}, "measured": ["Measured at an unlisted temperature: a = 5.900 Å and c = 14.433 Å (Materials Science Forum 321, 942, 2000; COD 1526421). The relaxed volume is 0.6% smaller. In the measured cell, the relaxed fractional coordinates put every atom within 0.02 Å of its measured place.", "Measured: volume 14.50 Å³/atom (diffraction)."], "structure": {"cell": {"a": 5.889, "c": 14.405}, "sites": [["Rb", "2b", 0, 0, 0.25], ["Rb", "4f", "1/3", "2/3", 0.0957], ["Zn", "2a", 0, 0, 0], ["Zn", "4f", "1/3", "2/3", 0.6536], ["F", "6h", 0.5167, 0.0334, 0.25], ["F", "12k", 0.1656, 0.3312, 0.5799]], "relaxed_in": "r²SCAN", "before_relaxation": {"source": "a measured one from the Crystallography Open Database", "space_group": "P6_3/mmc", "cell": {"a": 5.9, "c": 14.433}, "sites": [["Rb", "2b", 0, 0, 0.25], ["Rb", "4f", "1/3", "2/3", 0.0969], ["Zn", "2a", 0, 0, 0], ["Zn", "4f", "1/3", "2/3", 0.653], ["F", "6h", 0.5168, 0.0336, 0.25], ["F", "12k", 0.1659, 0.3318, 0.5793]]}}, "notes_on_the_results": {"notes": ["Through its 6 F, Zn1 shares corners with 6 Zn (Zn–F–Zn 178°). Through its 6 F, Zn2 shares a face with 1 Zn, and corners with 3 Zn (Zn–F–Zn 178°). That count leaves out Rb.", "Another structure of this formula, one built by analogy with a form of NaZnF₃, in space group Pm-3m, lies 4 meV per atom below the crystal, which counts as a tie, and its volume is about 4% smaller.", "The relaxed crystal is itself among the listed phases, one from the Materials Project, and the Materials Project or the COD lists a sample in its space group.", "No moments survive from a start with parallel spins.", "The band gap is direct, at Γ."]}, "run_times": {"relaxation_and_ground_state": ["r²SCAN single point (30 atoms, 32 k-points, spin-polarised): 28 s on 4 vCPUs (AMD EPYC).", "r²SCAN single point (30 atoms, 147 k-points): 8 s on 16 vCPUs (AMD EPYC).", "r²SCAN relaxation (30 atoms, 32 k-points, 4 steps): 9 s on 16 vCPUs (AMD EPYC).", "r²SCAN single point with band energies (30 atoms, 32 k-points, bands at 40 k-points): 19 s on 16 vCPUs (AMD EPYC).", "r²SCAN single point with band energies (30 atoms, 32 k-points, bands at 4 k-points): 22 s on 4 vCPUs (AMD EPYC).", "Together these used 13 vCPU-minutes."]}}